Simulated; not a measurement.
{"formula": "Cs2LaInCl6", "space_group": "P2_1/c", "property": "orbital make-up of the electronic states", "method": {"name": "r²SCAN+rVV10, with Löwdin's projections of the states", "program": "our DFT code", "known_error": "In our tests on 61 crystals, our DFT code and VASP agreed within 0.05 eV on a centre and 1 point on a share nine times in ten, but another choice of orbitals often changes a share by 10 to 60% of itself, and typically moves a centre by 0.1 eV, or by 0.3 for an early metal's d and 0.7 for a metal's p."}, "notes": ["Our DFT code projects the states on free atoms' orbitals, made orthogonal by Löwdin's method, and our own script averages over energy, so counts and shares are approximate.", "A shell's centre is the mean energy of the middle 80% of its filled states, over all its element's atoms, and its marks are the means around their 10% and 90% points. Its count includes its share of the bonds, so a formally empty shell has one too.", "Energies are from the valence-band top, and states are counted down to −12 eV, or −17 for Cs 5p, La 5d, In 5s, In 5p and Cl 3p. A shell may have gaps between its marks, so its centre is a mean and needn't be a level. Weight in a distant band can pull a mark far out, and the centre too.", "The shares of the highest filled and the lowest empty state are means over any states that are degenerate with them. Those within 0.3 eV can differ, since a flatter band nearby can outweigh that state.", "The rest of the states lies in shells that aren't named, such as most elements' outer s, or in no orbital, as between the atoms. Most metals' empty p shells aren't projected on, so their neighbours' counts and shares take in part of that weight.", "The empty d shell of Cs isn't projected on, so the other atoms' shares take in part of that weight.", "The d shell of La is wide enough to take in part of the neighbours' states, so its weight in the filled states can be too high.", "The f shell of La is empty in the free atom, so its count is mixed in from other states, and its weight in the filled states depends much on the projection.", "r²SCAN puts the empty f levels of La too low, so their share of the lowest empty states can be too high.", "These states are calculated without spin–orbit coupling, which would split Cs 5p and In 5p.", "The remaining notes are on the crystal's structure and ground state.", "The gap of a halide in r²SCAN+rVV10 is typically 25 to 35% too narrow, by our tests."], "values": {"filled_shells": {"Cs 5p": {"electrons_per_atom": 6.0, "centre_eV": -7.5, "lower_mark_eV": -7.6, "upper_mark_eV": -7.4}, "La 5d": {"electrons_per_atom": 1.6, "centre_eV": null, "lower_mark_eV": null, "upper_mark_eV": -2.3}, "La 4f": {"electrons_per_atom": 0.2, "centre_eV": -2.27, "lower_mark_eV": -2.8, "upper_mark_eV": -1.0}, "In 5s": {"electrons_per_atom": 1.9, "centre_eV": -1.92, "lower_mark_eV": -4.4, "upper_mark_eV": -0.1}, "In 5p": {"electrons_per_atom": 0.8, "centre_eV": null, "lower_mark_eV": null, "upper_mark_eV": -2.5}, "Cl 3p": {"electrons_per_atom": 5.6, "centre_eV": -2.55, "lower_mark_eV": -3.5, "upper_mark_eV": -2.0}}, "shares_within_0.3_eV_of_the_valence_band_top_percent": {"In 5s": 53, "Cl 3p": 38, "La 5d": 3, "La 4f": 1, "the rest": 5}, "shares_within_0.3_eV_of_the_conduction_band_bottom_percent": {"La 4f": 92, "In 5p": 3, "La 5d": 2, "Cl 3p": 1, "the rest": 2}, "shares_of_the_highest_filled_state_percent": {"In 5s": 52, "Cl 3p": 42, "La 4f": 3, "the rest": 4}, "shares_of_the_lowest_empty_state_percent": {"La 4f": 98, "In 5p": 1, "the rest": 1}}, "structure": {"cell": {"a": 7.533, "b": 8.418, "c": 13.458, "beta": 122.39}, "sites": [["Cs", "4e", 0.2805, 0.0776, 0.7467], ["La", "2a", 0, 0, 0], ["In", "2d", 0.5, 0, 0.5], ["Cl", "4e", 0.1524, 0.0235, 0.2386], ["Cl", "4e", 0.2143, 0.7131, 0.0439], ["Cl", "4e", 0.3474, 0.1732, 0.0393]], "relaxed_in": "r²SCAN+rVV10", "starting_structure": "a calculated one from the Alexandria database"}, "ground_state": {"method": "r²SCAN+rVV10", "program": "our DFT code", "energy_above_hull_meV_per_atom": 64, "magnetic_order": "none"}, "notes_on_the_results": {"notes": ["Part of La 5d lies far down, among the s bands, which pull its lower mark down to −14.8 eV, and can pull its centre too, which comes out at −4.65 eV, so neither is given as a value.", "Part of In 5p lies far down, among the s bands, which pull its lower mark down to −14.8 eV, and can pull its centre too, which comes out at −5.40 eV, so neither is given as a value.", "The highest energy at which Cs 5p holds most of the states is −7.41 eV, and the next band begins 2.85 eV above that."]}, "run_times": {"this_property": ["Our DFT code, r²SCAN+rVV10 single point with density of states (20 atoms, 36 k-points, 280-point k-mesh for the density of states): 39 s on 16 vCPUs (AMD EPYC)."]}}